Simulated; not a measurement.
{"formula": "BaFeF6", "space_group": "I4/mmm", "property": "magnetic ground state among collinear orders", "method": {"name": "r²SCAN+U (U = 2.5 eV on Fe)", "program": "dft", "known_error": "On oxides and halides with a U in our tests, it told rightly whether a magnet has a net moment or is an antiferromagnet in 158 of 184, missed measured ordered moments by 0.3 μB on average, and gave an order to 10 of 11 that really have none. Its competing phases and elements may have used any of our builds. Put on one zero, their energies agreed within 0.13 meV per atom in nine of ten, but about one magnetic run in fifty ended in another state."}, "notes": ["The moments are spins alone, and a site's is that within a sphere whose radius is about 0.4 of its atom's shortest bond.", "A label such as F2 counts that element's sites, in the structure's order.", "In our tests on five chlorides and bromides, the gap in r²SCAN with a U was up to 1.5 eV too narrow. We have tested no fluoride, whose gap may be several eV too narrow.", "With a U, an order of the d orbitals can distort a crystal far more than it really does."], "caution": "Some of these results are doubtful; see the notes after them.", "structure": {"cell": {"a": 6.256, "c": 8.836}, "sites": [["Ba", "2a", 0, 0, 0], ["Fe", "2b", 0, 0, 0.5], ["F", "4e", 0, 0, 0.3002], ["F", "8h", 0.288, 0.288, 0]], "relaxed_in": "r²SCAN+U (U = 2.5 eV on Fe)", "starting_structure": "a calculated one from the Alexandria database"}, "values": {"magnetic_order": "ferromagnetic", "kind_of_order_is_decided_in_this_method": false, "net_moment_μB_per_formula_unit": 4.0, "magnetisation_T": 0.27, "site_moments_μB": {"Fe": 3.29, "F2": 0.08}, "list_of_orders_from_another_structure_or_filling": [{"order": "spins opposed in 2/3 of the Fe–Fe pairs at 6.25 Å", "energy_meV_per_magnetic_atom": -0.1}, {"order": "parallel spins", "energy_meV_per_magnetic_atom": 0}]}, "ground_state": {"method": "r²SCAN+U", "program": "dft", "energy_above_hull_meV_per_atom": 95}, "notes_on_the_results": {"notes": ["By their coarse meshes of k-points, the list's energies can be several meV off.", "The runs in the list of orders had another structure, spin state or filling of the orbitals than the ground state, so their energies don't measure the coupling of its spins.", "The lowest orders that were compared lie within 1 meV per magnetic atom of each other, so in this method the crystal would order only below about 10 K, if at all, unless other pairs of spins couple more strongly.", "The crystal's relaxation began in space group Fm-3m with 8 atoms in the primitive cell, and didn't keep that symmetry.", "The crystal lies 95 meV per atom above another structure of this formula, one built by analogy with a form of BaNiF₆, in space group C2/m.", "The magnetic order is undecided, since the lowest states are too close to rank with confidence. One of them has opposed spins and no net moment, and the values are for another.", "No state is clearly lower than this one, of those found from 12 collinear starts. The list's distances and energies, per Fe, are from rougher runs with fewer k-points, on one structure close to the final one. With the two compared states relaxed and with the full k-points, the best other state lies 0.1 meV per Fe lower. That is so slight that parallel spins are shown by convention.", "The starting structure's symmetry leaves electrons in a partly filled degenerate level, so strains that split it were tried too, and led to this state.", "Parallel spins gain 86 meV per Fe on leaving the crystal's symmetry, under which the electrons share a degenerate level's orbitals equally. That comes from filling some of those orbitals rather than others, together with the distortion, and mostly from the filling if the atoms hardly move.", "The electrons with a U may settle in several states, and this is the lowest that a search found in this cell. The orbitals with a U have less symmetry than the starting structure, and the atoms were free to follow."]}}